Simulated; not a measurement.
{"formula": "C23H16S", "space_group": "P-1", "property": "spin–orbit splittings at the band edges", "method": {"name": "r²SCAN with spin–orbit coupling", "program": "dft", "known_error": "In our tests on 11 semiconductors with no atom heavier than tellurium, r²SCAN's split-off energies were typically 5% under the measured ones (in Carrier and Wei, arXiv:cond-mat/0403409), while its gaps are usually too narrow, and its spin splittings have had only one test against measurement (Sakano et al., arXiv:1205.3005)."}, "notes": ["The bands, and so the gap, were made self-consistent with spin–orbit coupling, with no atom moved.", "The crystal has an inversion, which with time reversal keeps every level twofold, so no band's spins are split.", "Coordinates of k are in the reciprocal axes of the conventional cell.", "The remaining notes are on the crystal's structure and ground state.", "In a crystal of molecules, the gap in r²SCAN+rVV10 was typically 35 to 45% narrower than by G₀W₀ in our tests."], "structure": {"cell": {"a": 6.245, "b": 10.609, "c": 12.742, "alpha": 108.92, "beta": 101.66, "gamma": 93.18}, "sites": [["C", "2i", 0.0151, 0.0686, 0.2928], ["C", "2i", 0.0354, 0.7254, 0.4117], ["C", "2i", 0.0564, 0.1271, 0.4108], ["C", "2i", 0.0882, 0.7914, 0.5375], ["C", "2i", 0.0873, 0.4027, 0.83], ["C", "2i", 0.1056, 0.6897, 0.2203], ["C", "2i", 0.1537, 0.3656, 0.6426], ["C", "2i", 0.1699, 0.7539, 0.342], ["C", "2i", 0.1714, 0.9099, 0.7772], ["C", "2i", 0.1763, 0.3289, 0.1702], ["C", "2i", 0.2138, 0.9702, 0.9046], ["C", "2i", 0.2169, 0.4313, 0.763], ["C", "2i", 0.2407, 0.7201, 0.1525], ["C", "2i", 0.2771, 0.7718, 0.6077], ["C", "2i", 0.2655, 0.3233, 0.077], ["C", "2i", 0.2874, 0.4073, 0.2803], ["C", "2i", 0.3173, 0.8298, 0.7255], ["C", "2i", 0.3674, 0.8448, 0.3887], ["C", "2i", 0.4204, 0.5212, 0.7978], ["C", "2i", 0.4323, 0.8074, 0.201], ["C", "2i", 0.4658, 0.3983, 0.0924], ["C", "2i", 0.4962, 0.8704, 0.3206], ["C", "2i", 0.4898, 0.4805, 0.2955], ["H", "2i", 0.0174, 0.273, 0.1575], ["H", "2i", 0.0733, 1.0175, 0.9305], ["H", "2i", 0.1306, 0.006, 0.2551], ["H", "2i", 0.1319, 0.4514, 0.9219], ["H", "2i", 0.2025, 0.1093, 0.4637], ["H", "2i", 0.1764, 0.2613, -0.0083], ["H", "2i", 0.1888, 0.6713, 0.0606], ["H", "2i", 0.2156, 0.412, 0.3519], ["H", "2i", 0.246, 0.8944, 0.9451], ["H", "2i", 0.3587, 0.0465, 0.9403], ["H", "2i", 0.3922, 0.7096, 0.5695], ["H", "2i", 0.3514, 0.0611, 0.6421], ["H", "2i", 0.4173, 0.8932, 0.4804], ["H", "2i", 0.4641, 0.8119, 0.7782], ["H", "2i", 0.4686, 0.604, 0.9807], ["H", "2i", 0.4634, 0.1722, 0.8515], ["S", "2i", 0.3425, 0.4153, 0.5746]], "relaxed_in": "r²SCAN+rVV10", "starting_structure": "a measured one from the Crystallography Open Database"}, "values": {"r²SCAN_gap_without_the_coupling_eV": 2.45, "r²SCAN_gap_with_the_coupling_eV": 2.45, "valence_top_at": "near k = (0.04, 0.37, −0.29)", "conduction_bottom_at": "near k = (0, 0.17, −0.33)", "valence_spin_splitting_meV": 0, "valence_spin_splitting_coefficient_α_eV_Å": 0, "conduction_spin_splitting_meV": 0, "conduction_spin_splitting_coefficient_α_eV_Å": 0}, "ground_state": {"method": "r²SCAN+rVV10", "program": "dft", "energy_above_hull_meV_per_atom": 141, "magnetic_order": "none"}, "notes_on_the_results": {"notes": ["Without the coupling, neither edge is a threefold level that lies clear of the other bands, so no split-off energy is given.", "The remaining notes are on the crystal's structure and ground state.", "Its volume ends 7% smaller than in the measured structure from which it began. The calculation leaves out thermal and zero-point expansion."]}, "run_times": {"this_property": ["r²SCAN single point, 2 runs (80 atoms): 15 s (16 k-points) and 37 s (54 k-points) on 16 vCPUs (Intel Xeon).", "r²SCAN single point with band energies, 4 runs (80 atoms, 16 k-points): from 10 s (bands at 15 k-points) to 85 s (bands at 68 k-points) on 16 vCPUs, summing to 2.7 min.", "r²SCAN+SOC single point with band energies (80 atoms, 16 k-points, with a search for the band edges over many further k-points): 78 s on 16 vCPUs (Intel Xeon).", "Together these used 78 vCPU-minutes."]}}